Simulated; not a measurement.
{"formula": "RbMnRuAs2", "space_group": "I-4m2", "property": "band gap", "method": {"name": "HSE06, without phonons or spin–orbit coupling", "program": "dft", "known_error": "In our tests HSE06 closed several narrow gaps, of up to 0.3 eV, and an optical one of 0.75 eV. A zero can also be false where the real crystal has a lower symmetry."}, "notes": ["The run keeps the crystal's symmetry, so it could miss a gap that needs orbitals or charges to order.", "The remaining notes are on the crystal's structure and ground state.", "r²SCAN can give a metal moments that are too large, or that the real one lacks, and can choose the wrong order."], "caution": "The crystal's structure or ground state is in some doubt; see the notes after the results.", "structure": {"cell": {"a": 3.931, "c": 14.65}, "sites": [["Rb", "2a", 0, 0, 0], ["Mn", "2c", 0, 0.5, 0.25], ["Ru", "2d", 0, 0.5, 0.75], ["As", "4e", 0, 0, 0.3497]], "relaxed_in": "r²SCAN", "starting_structure": "a calculated one from the Open Quantum Materials Database"}, "values": {"band_gap_eV": 0.0}, "ground_state": {"method": "r²SCAN", "program": "dft", "energy_above_hull_meV_per_atom": 43, "band_gap_eV": 0.0, "magnetic_order": "ferromagnetic", "kind_of_order_is_decided_in_this_method": false}, "notes_on_the_results": {"notes": ["Neither spin has a gap at the Fermi level in HSE06.", "The remaining notes are on the crystal's structure and ground state.", "The magnetic order is undecided, since the lowest states are too close to rank with confidence."]}, "run_times": {"this_property": ["HSE06 single point with band energies (5 atoms, 147 k-points, bands at 8 k-points, spin-polarised): 42 s on 16 vCPUs (Intel Xeon).", "HSE06 single point (5 atoms, 147 k-points, spin-polarised): 24 s on 16 vCPUs (Intel Xeon).", "Together these used 18 vCPU-minutes."]}}